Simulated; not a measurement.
{"formula": "Ba2MgAu3Sn4", "space_group": "P-4m2", "property": "orbital make-up of the electronic states", "method": {"name": "r²SCAN, with Löwdin's projections of the states", "program": "our DFT code", "known_error": "In our tests on 61 crystals, our DFT code and VASP agreed within 0.05 eV on a centre and 1 point on a share nine times in ten, but another choice of orbitals often changes a share by 10 to 60% of itself, and typically moves a centre by 0.1 eV, or by 0.3 for an early metal's d and 0.7 for a metal's p."}, "notes": ["Our DFT code projects the states on free atoms' orbitals, made orthogonal by Löwdin's method, and our own script averages over energy, so counts and shares are approximate.", "A shell's centre is the mean energy of the middle 80% of its filled states, over all its element's atoms, and its marks are the means around their 10% and 90% points. Its count includes its share of the bonds, so a formally empty shell has one too.", "Energies are from the Fermi level, and states are counted down to −12 eV, or −17 for Ba 5p, Sn 5s and Sn 5p. A shell may have gaps between its marks, so its centre is a mean and needn't be a level. Weight in a distant band can pull a mark far out, and the centre too.", "Densities of states are of both spins, and are converged to about 5%, except beside narrow peaks and in dips. Those at the Fermi level are averaged over about 0.1 eV, so beside a steep edge they take in its tail.", "The rest of the states lies in shells that aren't named, such as most elements' outer s, or in no orbital, as between the atoms. Most metals' empty p shells aren't projected on, so their neighbours' counts and shares take in part of that weight.", "The empty d shell of Ba is projected on for the shares, and not for the counts.", "The d shell of Ba is wide enough to take in part of the neighbours' states, so its weight at the Fermi level can be too high.", "These states are calculated without spin–orbit coupling, which would split Au 5d, Ba 5p and Sn 5p."], "values": {"filled_shells": {"Ba 5p": {"electrons_per_atom": 6.0, "centre_eV": -13.71, "lower_mark_eV": -13.8, "upper_mark_eV": -13.3}, "Au 5d": {"electrons_per_atom": 9.7, "centre_eV": -4.79, "lower_mark_eV": -5.7, "upper_mark_eV": -3.5}, "Sn 5s": {"electrons_per_atom": 1.7, "centre_eV": -7.21, "lower_mark_eV": -9.3, "upper_mark_eV": -2.4}, "Sn 5p": {"electrons_per_atom": 3.3, "centre_eV": -2.52, "lower_mark_eV": -6.2, "upper_mark_eV": -0.5}}, "states_at_the_fermi_level_per_eV_per_atom": 0.35, "mean_states_per_eV_per_atom_in_ranges_from_the_fermi_level": {"−1.5 to 0 eV": 0.52, "−0.3 to 0 eV": 0.35, "0 to 0.3 eV": 0.37, "0 to 1.5 eV": 0.27}, "shares_at_the_fermi_level_percent": {"Sn 5p": 57, "Ba 5d": 19, "Au 5d": 9, "Sn 5s": 6, "the rest": 10}, "states_at_the_fermi_level_per_eV_per_atom_of_its_element": {"Ba 5d": 0.33, "Au 5d": 0.1, "Sn 5s": 0.05, "Sn 5p": 0.5}}, "structure": {"cell": {"a": 4.764, "c": 11.777}, "sites": [["Ba", "2g", 0, 0.5, 0.2516], ["Mg", "1a", 0, 0, 0], ["Au", "1b", 0.5, 0.5, 0], ["Au", "2g", 0, 0.5, 0.6303], ["Sn", "1c", 0.5, 0.5, 0.5], ["Sn", "1d", 0, 0, 0.5], ["Sn", "2g", 0, 0.5, 0.864]], "relaxed_in": "r²SCAN", "starting_structure": "a calculated one from the Alexandria database"}, "ground_state": {"method": "r²SCAN", "program": "our DFT code", "energy_above_hull_meV_per_atom": 28, "magnetic_order": "none"}, "notes_on_the_results": {"notes": ["Within 1.5 eV of the Fermi level the density of states, per eV and atom and averaged over about 0.1 eV, is highest (0.72) at −1.05 eV. It stays above half of that from −2.03 to −0.23 eV, which reaches beyond those 1.5 eV. Within 1.5 eV of the Fermi level it is lowest (0.18) at +0.90 eV."]}, "run_times": {"this_property": ["Our DFT code, r²SCAN single point with density of states, 2 runs (10 atoms, 192 k-points, 1,176-point k-mesh for the density of states): 44 s each on 16 vCPUs (AMD EPYC).", "Of these, the runs added for the analysis of the shells (methods run: r²SCAN) used 12 vCPU-minutes.", "Of these, the runs added for the analysis of the Fermi level (methods run: r²SCAN) used 12 vCPU-minutes.", "A calculation may also rest on runs that weren't added for it."]}}